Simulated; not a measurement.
{"formula": "U2Ir2Sn", "space_group": "P4/mbm", "property": "electric field gradients and quadrupole couplings", "method": {"name": "r²SCAN", "program": "dft", "known_error": "These runs use the DFT code's usual PAW data, as the ground state did."}, "notes": ["The gradients are for atoms at rest. Vzz is the tensor's principal value of largest size. A coupling is the size of eQVzz/h, for the isotope's tabulated quadrupole moment Q (Stone, IAEA, INDC(NDS)-0833, 2021).", "Spin–orbit coupling is left out, which can move the gradients at and beside U, Ir and Sn. In our tests it moved some heavy elements' by next to nothing, and Bi's in Bi₂Se₃ by over half.", "The remaining notes are on the crystal's structure and ground state.", "A partly filled 5f shell has several states in r²SCAN, and a calculation can end in one that is up to 0.1 eV per atom above the lowest, with another gap and another ranking of the magnetic orders. In our tests, r²SCAN's volumes for metals with moments on uranium ran from 4% too small to 7% too large.", "DFT can miss strong correlation in the 5f bands of uranium, so the real states at the Fermi level may be quite different.", "r²SCAN can give a metal moments that are too large, or that the real one lacks, and can choose the wrong order."], "caution": "Some of these results are doubtful; see the notes after them.", "values": {"sites": {"U": {"Vzz_1e21_V_per_m2": null}, "Ir": {"Vzz_1e21_V_per_m2": 30.5, "asymmetry": 0.61, "Vzz_axis": "along c", "isotope": "191Ir", "quadrupole_coupling_size_MHz": 602, "highest_NQR_line_MHz": 319}, "Sn": {"Vzz_1e21_V_per_m2": 6.94, "asymmetry": 0.0}}}, "structure": {"cell": {"a": 7.654, "c": 3.615}, "sites": [["U", "4g", 0.1697, 0.6697, 0], ["Ir", "4h", 0.3649, 0.8649, 0.5], ["Sn", "2b", 0, 0, 0.5]], "relaxed_in": "r²SCAN", "starting_structure": "a calculated one from the Materials Project"}, "ground_state": {"method": "r²SCAN", "program": "dft", "energy_above_hull_meV_per_atom": 21, "magnetic_order": "antiferromagnetic"}, "notes_on_the_results": {"notes": ["In 10²¹ V/m², Vzz comes out as −9.43 (asymmetry 0.56) at U. That isn't given as a value, since the f shell may be partly filled, and this calculation can't be relied on for which of its orbitals are filled.", "By Löwdin's projections in the DFT code, Ir's d orbitals hold 7.91 electrons, and dxy + dx²−y² − (dxz + dyz)/2 − dz² is −0.01, with z along the axis of Vzz. These counts move charge from anions to cations, so they compare only between sites with like neighbours, and to about 0.03 electron. A positive imbalance makes Vzz more positive, but uneven p orbitals, which aren't counted, often outweigh it.", "The gradient at Ir is less sure than the known error says.", "At Sn, a coarser mesh of k-points may change the gradient by up to a quarter, or by 0.04 × 10²¹ V/m² where it is small.", "The gradients are those of the magnetic state, whose order, uneven filling of the orbitals or slight distortion can give a site a gradient or an asymmetry that the structure's symmetry forbids. Where it makes a site's atoms differ, the largest is given. Vzz runs from +5.33 to +6.94 at Sn. An NQR line leaves out the hyperfine field of that order, which would split it.", "The remaining notes are on the crystal's structure and ground state.", "The ground state's moments on uranium are the spins alone, without the orbital moments that spin–orbit coupling brings. The real moments on uranium, and their order, may be quite different, and in many such metals they vanish.", "In its magnetic order, a distortion shifts atoms by up to 0.01 Å, which is averaged out in the structure that is given."]}, "run_times": {"this_property": ["r²SCAN single point with electric field gradients (20 atoms, 500 k-points, spin-polarised): 5.0 min on 16 vCPUs (Intel Xeon).", "r²SCAN single point with electric field gradients on a coarser k-mesh as a check (20 atoms, 256 k-points, spin-polarised): 1.9 min on 16 vCPUs (Intel Xeon).", "r²SCAN single point (20 atoms, 256 k-points, spin-polarised): 2.0 min on 16 vCPUs (AMD EPYC).", "Together these used 2.4 vCPU-hours."]}}